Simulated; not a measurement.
{"formula": "C11H8Fe2O7Te2", "space_group": "P-1", "property": "Mössbauer parameters", "of": {"nucleus": "57Fe"}, "method": {"name": "r²SCAN+rVV10", "program": "dft", "known_error": "In our tests its isomer shifts missed 37 measured ones by 0.07 mm/s on average, and its splittings were typically a quarter off, but far more in FeSi, FeP and FeSe and where d orbitals are nearly degenerate."}, "notes": ["The parameters are for atoms at rest. Velocities are for the γ ray of 14.41 keV. The splitting has the sign of eQVzz, for the excited level's tabulated quadrupole moment Q of +160 mb (Stone, IAEA, INDC(NDS)-0833, 2021). A site's number counts its element's sites in the structure's order.", "The isomer shift is against α-iron, at room temperature, from the density at the nucleus by a straight line that is fitted to the measured shifts of 37 sites.", "Spin–orbit coupling is left out, which can move the gradients at and beside Te. In our tests it moved some heavy elements' by next to nothing, and Bi's in Bi₂Se₃ by over half.", "The remaining notes are on the crystal's structure and ground state.", "In a crystal of molecules, the gap in r²SCAN+rVV10 was typically 35 to 45% narrower than by G₀W₀ in our tests."], "values": {"sites": {"Fe1": {"isomer_shift_mm_per_s": -0.18, "quadrupole_splitting_mm_per_s": -0.61, "Vzz_1e21_V_per_m2": -3.45, "asymmetry": 0.62, "Vzz_axis": "at 16° to its shortest bond (to C)"}, "Fe2": {"isomer_shift_mm_per_s": -0.19, "quadrupole_splitting_mm_per_s": -0.72, "Vzz_1e21_V_per_m2": -4.29, "asymmetry": 0.2, "Vzz_axis": "towards a neighbouring C"}}, "mean_isomer_shift_mm_per_s": -0.18}, "structure": {"cell": {"a": 7.639, "b": 8.942, "c": 12.24, "alpha": 101.6, "beta": 94.15, "gamma": 110.23}, "sites": [["Fe", "2i", 0.0188, 0.3822, 0.2164], ["Fe", "2i", 0.3503, 0.7359, 0.8336], ["H", "2i", 0.0041, 1.0061, 0.6975], ["H", "2i", 0.0163, 0.7954, 0.5303], ["H", "2i", 0.2134, 0.1695, 0.7684], ["H", "2i", 0.2365, 0.8151, 0.4825], ["H", "2i", 0.2453, 0.2365, 0.5884], ["H", "2i", 0.2347, 0.0842, 0.465], ["H", "2i", 0.4606, 0.0168, 0.3743], ["H", "2i", 0.4662, 0.8591, 0.2597], ["C", "2i", 0.0589, 0.5928, 0.2437], ["C", "2i", 0.1032, 0.3758, 0.086], ["C", "2i", 0.1547, 0.0398, 0.7251], ["C", "2i", 0.1677, 0.8309, 0.5565], ["C", "2i", 0.2077, 0.3801, 0.3056], ["C", "2i", 0.2561, 1.0045, 0.6279], ["C", "2i", 0.2893, 0.1339, 0.5555], ["C", "2i", 0.3514, 0.7422, 0.9777], ["C", "2i", 0.3976, 0.5548, 0.8121], ["C", "2i", 0.4229, 0.1283, 0.1719], ["C", "2i", 0.4737, 0.0722, 0.6537], ["O", "2i", 0.0865, 0.731, 0.2631], ["O", "2i", 0.1595, 0.3696, 0.0012], ["O", "2i", 0.2718, 0.0439, 0.1758], ["O", "2i", 0.3266, 0.3762, 0.367], ["O", "2i", 0.3513, 0.7395, 0.0712], ["O", "2i", 0.4329, 0.4382, 0.8014], ["O", "2i", 0.4908, 0.1815, 0.5784], ["Te", "2i", 0.1627, 0.9235, 0.8634], ["Te", "2i", 0.1906, 0.6347, 0.6296]], "relaxed_in": "r²SCAN+rVV10", "starting_structure": "a measured one from the Crystallography Open Database"}, "ground_state": {"method": "r²SCAN+rVV10", "program": "dft", "energy_above_hull_meV_per_atom": 333, "magnetic_order": "none"}, "notes_on_the_results": {"notes": ["By Löwdin's projections, Fe1's d orbitals hold 6.96 electrons, and dxy + dx²−y² − (dxz + dyz)/2 − dz² is −0.04, with z along the axis of Vzz; Fe2's d orbitals hold 6.96 electrons, and dxy + dx²−y² − (dxz + dyz)/2 − dz² is −0.09, with z along the axis of Vzz. These counts move charge from anions to cations, so they compare only between sites with like neighbours, and to about 0.03 electron. A positive imbalance makes Vzz more positive, but uneven p orbitals, which aren't counted, often outweigh it.", "The remaining notes are on the crystal's structure and ground state.", "Its volume ends 6% smaller than in the measured structure from which it began. The calculation leaves out thermal and zero-point expansion."]}, "run_times": {"this_property": ["r²SCAN+rVV10 single point with electric field gradients (60 atoms, 60 k-points): 59 s on 16 vCPUs (Intel Xeon).", "r²SCAN+rVV10 single point (60 atoms, 60 k-points): 91 s on 16 vCPUs (Intel Xeon).", "Together these used 40 vCPU-minutes."]}}